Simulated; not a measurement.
{"material": "Cu(111) on TaN-ended Ta₂N(11−21) (ε-Fe₂N structure)", "family": "metal films on conducting carbides and nitrides", "design": {"metal": "Cu(111)", "substrate": "Ta2N(11-21):TaN"}, "interface": "Cu(111) on TaN-ended Ta₂N(11−21) (ε-Fe₂N structure)", "metal_structure": "fcc", "model": "A clean film on a clean face, at 0 K. It is strained to a common cell with at least six of its atoms to a layer, and never to a smaller one or a multiple of that, even where the two lattices match, so it usually meets the face at many different sites. The work of adhesion is the work to part them, or twice the metal's surface energy if that is less. The contact angle follows from it by the Young–Dupré equation.", "method": "r²SCAN+rVV10 with PAW at 450 eV, in the DFT code. The learned potential PET-MAD searched for the face's reconstruction and the film's placing, and DFT relaxed the lowest that it found, with the ceramic's lower half held and the film's outer layers rigid. There is no dipole correction. Each material's crystal and surface energy, and an insulator's band edges, were calculated once beforehand, and aren't among this design's timed runs.", "check_against_measurements": {"summary": "The work of adhesion was compared with published wetting, mostly read at second hand (Samsonov 1980, Xiao 1996, Nicholas 1998, Frage 2002, and others). Nearly all is of liquid drops, whose works were divided by 0.78, the median ratio of the liquids' measured tensions to the calculated surface energies. Only six pairs on these crystals were scored, too few for a verdict. Changes between Ag, Cu, Co and Ni on TiN were 0.89 J/m² off, against 1.68 for predicting none. The one change of substrate was 2.7 J/m² off, against a single doubtful angle for Co on ZrN, so the least change is supported only for a change of metal. On TiN and TiC, Ag, Cu, Co and Sn came out 0.5 to 1.2 J/m² too high. Pairs that reacted in the laboratory or were disputed were left out, though some are allowed here, such as Co on TiC. The angle was not scored, and the height is unchecked. Those six are all on the rock salt structure. Two that were found later, Cu on Mo₂C and Ag on Ti₂SnC, were missed by 0.1 and 0.2 J/m². The second was calculated to wet fully, so its value is just twice silver's surface energy. The other structures are unchecked, as are films of Sb, Bi and compounds.", "properties": {"work of adhesion": {"bar": "missed, with an error in a change of 1.30 J/m² where at most 0.45 was allowed, on 4 independent changes where 8 were needed", "least_change_taken_as_resolved": "1.5 J/m²"}}}, "warnings": ["This face's ending names its highest atoms, or an ionic crystal's highest cation, which needn't make up its whole outer plane."], "work_of_adhesion_J_per_m2": 3.4, "work_to_part_J_per_m2": 3.4, "work_to_part_before_sides_relax_J_per_m2": 3.91, "work_to_part_by_PET_MAD_J_per_m2": 3.01, "given_back_as_sides_relax_J_per_m2": {"film": 0.21, "ceramic": 0.3}, "contact_angle_degrees": 33, "metal_surface_energy_J_per_m2": 1.85, "ceramic_surface_energy_mean_of_both_faces_J_per_m2": 2.89, "first_layer_above_highest_ceramic_atom_angstrom": 2.17, "first_layer_to_nearest_ceramic_atom": {"Cu–Ta": {"least_angstrom": 2.51, "mean_angstrom": 2.66, "film_atoms": 19, "film_atoms_near_the_least": 18, "near_means_within_angstrom": 0.35}, "Cu–N": {"least_angstrom": 2.19, "mean_angstrom": 3.18, "film_atoms": 19, "film_atoms_near_the_least": 1, "near_means_within_angstrom": 0.35}}, "in_the_top_angstrom_of_a_cell_of_the_bare_face": "2 N and 6 Ta", "area_angstrom2": 102.1, "film_principal_strains": [0.0398, -0.0586], "angle_as_laid_between_film_shortest_in_plane_bond_and_face_shortest_repeat_degrees": 8.2, "k_mesh": [3, 2, 1], "crystals": ["Ta₂N is indexed in P-31m, with a = 5.279 Å, c = 4.921 Å, as DFT relaxed it. It started from the Materials Project's entry mp-1079438, which PET-MAD relaxed first."], "structure_relaxed_by_PET_MAD": {"cell_angstrom": [[5.792, 7.075, 0.0], [-8.641, 7.075, 0.0], [0.0, 0.0, 27.567]], "elements": ["Ta", "Ta", "Ta", "Ta", "Ta", "Ta", "N", "N", "Ta", "Ta", "Ta", "Ta", "Ta", "Ta", "N", "N", "N", "N", "Ta", "Ta", "Ta", "Ta", "Ta", "Ta", "N", "N", "Ta", "Ta", "Ta", "Ta", "Ta", "Ta", "N", "N", "N", "N", "Ta", "Ta", "Ta", "Ta", "Ta", "Ta", "N", "N", "Ta", "Ta", "Ta", "Ta", "Ta", "Ta", "N", "N", "N", "N", "Ta", "Ta", "Ta", "Ta", "Ta", "Ta", "N", "N", "Ta", "Ta", "Ta", "Ta", "Ta", "Ta", "N", "N", "N", "N", "Cu", "Cu", "Cu", "Cu", "Cu", "Cu", "Cu", "Cu", "Cu", "Cu", "Cu", "Cu", "Cu", "Cu", "Cu", "Cu", "Cu", "Cu", "Cu", "Cu", "Cu", "Cu", "Cu", "Cu", "Cu", "Cu", "Cu", "Cu", "Cu", "Cu", "Cu", "Cu", "Cu", "Cu", "Cu", "Cu", "Cu", "Cu", "Cu", "Cu", "Cu", "Cu", "Cu", "Cu", "Cu", "Cu", "Cu", "Cu", "Cu", "Cu", "Cu", "Cu", "Cu", "Cu", "Cu", "Cu", "Cu", "Cu", "Cu", "Cu", "Cu", "Cu", "Cu", "Cu", "Cu", "Cu", "Cu", "Cu", "Cu", "Cu", "Cu", "Cu", "Cu", "Cu", "Cu", "Cu"], "positions_angstrom": [[-3.524, 2.888, 13.605], [-4.95, 10.09, 13.557], [0.205, 7.586, 13.536], [-6.985, 7.587, 13.606], [-1.683, 5.26, 13.555], [-3.09, 12.385, 13.552], [-0.976, 12.596, 13.35], [0.405, 5.524, 13.338], [-0.791, 10.496, 13.221], [0.64, 3.421, 13.224], [-4.628, 5.696, 13.387], [2.546, 5.716, 13.348], [-1.219, 1.065, 13.332], [-2.654, 8.109, 13.292], [-1.478, 3.197, 13.326], [-2.886, 10.273, 13.382], [0.717, 9.264, 12.33], [-6.484, 9.26, 12.347], [-1.095, 12.726, 11.259], [0.314, 5.647, 11.234], [-1.64, 3.288, 11.198], [-3.05, 10.371, 11.211], [2.247, 8.015, 11.325], [-4.972, 8.034, 11.318], [4.365, 8.233, 11.165], [-2.857, 8.238, 11.144], [-2.661, 6.119, 10.943], [4.567, 6.122, 10.956], [-0.741, 8.484, 10.918], [0.689, 1.409, 10.94], [1.2, 10.827, 10.909], [2.609, 3.76, 10.898], [0.773, 7.281, 9.926], [-6.444, 7.281, 9.934], [-1.188, 4.902, 9.897], [-2.604, 11.982, 9.905], [-1.609, 1.317, 8.951], [-3.033, 8.392, 8.951], [-4.964, 6.033, 8.95], [2.253, 6.033, 8.95], [-1.102, 10.75, 8.95], [0.323, 3.676, 8.95], [1.012, 10.988, 8.749], [2.437, 3.913, 8.749], [1.205, 8.873, 8.577], [-6.012, 8.873, 8.577], [-2.651, 4.19, 8.512], [-4.076, 11.264, 8.512], [-7.961, 6.535, 8.568], [-0.744, 6.535, 8.568], [-0.984, 2.823, 5.509], [-2.408, 9.898, 5.509], [2.747, 7.588, 7.636], [-4.47, 7.588, 7.636], [-4.964, 4.109, 6.603], [2.252, 4.109, 6.603], [-1.09, 8.774, 6.528], [0.334, 1.699, 6.528], [-3.001, 6.408, 6.634], [4.216, 6.408, 6.634], [-8.105, 6.657, 6.272], [-0.888, 6.657, 6.272], [-2.051, 11.605, 6.443], [-0.627, 4.531, 6.443], [-5.987, 6.898, 6.319], [1.23, 6.898, 6.319], [-2.623, 2.221, 6.433], [-4.047, 9.295, 6.433], [-4.52, 5.732, 5.5], [2.696, 5.732, 5.5], [1.003, 9.068, 6.25], [-6.213, 9.068, 6.25], [-0.903, 14.516, 16.123], [-1.863, 12.246, 15.967], [2.794, 17.074, 15.699], [1.389, 14.894, 15.218], [-2.394, 16.353, 15.686], [-3.416, 14.101, 15.71], [-4.575, 11.88, 15.747], [0.118, 16.717, 15.963], [-3.852, 18.32, 15.973], [-4.926, 16.075, 15.886], [-5.951, 13.864, 15.716], [-1.277, 18.605, 15.76], [-5.466, 20.417, 15.778], [-6.359, 18.119, 15.927], [-7.397, 15.722, 15.79], [-2.728, 20.505, 15.941], [0.629, 12.732, 16.009], [-8.864, 17.544, 15.797], [-4.148, 22.43, 15.7], [0.418, 15.261, 17.986], [-0.727, 13.013, 18.043], [-1.778, 10.737, 17.891], [2.944, 15.6, 17.751], [-1.176, 17.097, 17.958], [-2.293, 14.88, 17.986], [-3.314, 12.636, 17.916], [1.459, 17.489, 17.897], [-2.609, 19.004, 17.967], [-3.712, 16.77, 17.938], [-4.794, 14.522, 17.909], [-0.073, 19.353, 17.883], [-4.158, 20.862, 17.924], [-5.206, 18.656, 17.998], [-6.292, 16.424, 17.942], [-7.322, 14.177, 17.929], [-6.732, 20.478, 17.967], [-7.833, 18.245, 17.975], [-8.876, 15.995, 17.912], [1.584, 15.999, 20.011], [0.514, 13.765, 20.011], [-0.555, 11.531, 20.011], [-1.625, 9.296, 20.011], [0.069, 17.861, 20.011], [-1.0, 15.626, 20.011], [-2.07, 13.392, 20.011], [-3.139, 11.158, 20.011], [-1.445, 19.722, 20.011], [-2.514, 17.488, 20.011], [-3.584, 15.254, 20.011], [-4.654, 13.02, 20.011], [-2.959, 21.584, 20.011], [-4.029, 19.35, 20.011], [-5.098, 17.116, 20.011], [-6.168, 14.882, 20.011], [-5.543, 21.212, 20.011], [-6.613, 18.978, 20.011], [-7.682, 16.744, 20.011], [-0.852, 14.261, 22.067], [-1.921, 12.027, 22.067], [2.801, 16.868, 22.067], [1.732, 14.634, 22.067], [-2.366, 16.123, 22.067], [-3.436, 13.889, 22.067], [-4.505, 11.655, 22.067], [0.218, 16.495, 22.067], [-3.881, 17.985, 22.067], [-4.95, 15.751, 22.067], [-6.02, 13.516, 22.067], [-1.297, 18.357, 22.067], [-5.395, 19.846, 22.067], [-6.464, 17.612, 22.067], [-7.534, 15.378, 22.067], [-2.811, 20.219, 22.067], [0.662, 12.399, 22.067], [-9.048, 17.24, 22.067], [-4.325, 22.081, 22.067]]}, "structure_relaxed_by_DFT": {"cell_angstrom": [[5.792, 7.075, 0.0], [-8.641, 7.075, 0.0], [0.0, 0.0, 27.567]], "elements": ["Ta", "Ta", "Ta", "Ta", "Ta", "Ta", "N", "N", "Ta", "Ta", "Ta", "Ta", "Ta", "Ta", "N", "N", "N", "N", "Ta", "Ta", "Ta", "Ta", "Ta", "Ta", "N", "N", "Ta", "Ta", "Ta", "Ta", "Ta", "Ta", "N", "N", "N", "N", "Ta", "Ta", "Ta", "Ta", "Ta", "Ta", "N", "N", "Ta", "Ta", "Ta", "Ta", "Ta", "Ta", "N", "N", "N", "N", "Ta", "Ta", "Ta", "Ta", "Ta", "Ta", "N", "N", "Ta", "Ta", "Ta", "Ta", "Ta", "Ta", "N", "N", "N", "N", "Cu", "Cu", "Cu", "Cu", "Cu", "Cu", "Cu", "Cu", "Cu", "Cu", "Cu", "Cu", "Cu", "Cu", "Cu", "Cu", "Cu", "Cu", "Cu", "Cu", "Cu", "Cu", "Cu", "Cu", "Cu", "Cu", "Cu", "Cu", "Cu", "Cu", "Cu", "Cu", "Cu", "Cu", "Cu", "Cu", "Cu", "Cu", "Cu", "Cu", "Cu", "Cu", "Cu", "Cu", "Cu", "Cu", "Cu", "Cu", "Cu", "Cu", "Cu", "Cu", "Cu", "Cu", "Cu", "Cu", "Cu", "Cu", "Cu", "Cu", "Cu", "Cu", "Cu", "Cu", "Cu", "Cu", "Cu", "Cu", "Cu", "Cu", "Cu", "Cu", "Cu", "Cu", "Cu", "Cu"], "positions_angstrom": [[-3.558, 2.888, 13.562], [-4.978, 10.072, 13.529], [0.179, 7.577, 13.512], [-7.067, 7.572, 13.577], [-1.7, 5.243, 13.51], [-3.127, 12.356, 13.498], [-1.025, 12.582, 13.374], [0.389, 5.521, 13.353], [-0.814, 10.49, 13.237], [0.614, 3.424, 13.218], [-4.66, 5.7, 13.42], [2.537, 5.7, 13.317], [-1.238, 1.057, 13.307], [-2.668, 8.095, 13.274], [-1.495, 3.167, 13.325], [-2.905, 10.238, 13.399], [0.695, 9.253, 12.294], [-6.506, 9.237, 12.329], [-1.082, 12.72, 11.248], [0.321, 5.639, 11.227], [-1.649, 3.301, 11.194], [-3.063, 10.378, 11.199], [2.24, 8.003, 11.305], [-4.983, 8.004, 11.326], [4.347, 8.237, 11.158], [-2.874, 8.242, 11.15], [-2.676, 6.105, 10.907], [4.548, 6.114, 10.908], [-0.76, 8.487, 10.913], [0.668, 1.409, 10.933], [1.213, 10.832, 10.907], [2.637, 3.753, 10.899], [0.752, 7.285, 9.926], [-6.463, 7.286, 9.936], [-1.17, 4.925, 9.891], [-2.588, 12.005, 9.902], [-1.609, 1.317, 8.951], [-3.033, 8.392, 8.951], [-4.964, 6.033, 8.95], [2.253, 6.033, 8.95], [-1.102, 10.75, 8.95], [0.323, 3.676, 8.95], [1.012, 10.988, 8.749], [2.437, 3.913, 8.749], [1.205, 8.873, 8.577], [-6.012, 8.873, 8.577], [-2.651, 4.19, 8.512], [-4.076, 11.264, 8.512], [-7.961, 6.535, 8.568], [-0.744, 6.535, 8.568], [-0.984, 2.823, 5.509], [-2.408, 9.898, 5.509], [2.747, 7.588, 7.636], [-4.47, 7.588, 7.636], [-4.964, 4.109, 6.603], [2.252, 4.109, 6.603], [-1.09, 8.774, 6.528], [0.334, 1.699, 6.528], [-3.001, 6.408, 6.634], [4.216, 6.408, 6.634], [-8.105, 6.657, 6.272], [-0.888, 6.657, 6.272], [-2.051, 11.605, 6.443], [-0.627, 4.531, 6.443], [-5.987, 6.898, 6.319], [1.23, 6.898, 6.319], [-2.623, 2.221, 6.433], [-4.047, 9.295, 6.433], [-4.52, 5.732, 5.5], [2.696, 5.732, 5.5], [1.003, 9.068, 6.25], [-6.213, 9.068, 6.25], [-0.89, 14.532, 16.054], [-1.83, 12.26, 15.859], [2.819, 17.13, 15.577], [1.45, 14.938, 15.275], [-2.397, 16.347, 15.615], [-3.413, 14.094, 15.647], [-4.587, 11.896, 15.676], [0.116, 16.734, 15.92], [-3.839, 18.331, 15.898], [-4.938, 16.078, 15.811], [-5.967, 13.857, 15.675], [-1.297, 18.603, 15.687], [-5.415, 20.453, 15.693], [-6.334, 18.164, 15.85], [-7.384, 15.729, 15.721], [-2.748, 20.528, 15.899], [0.659, 12.78, 15.983], [-8.806, 17.596, 15.756], [-4.118, 22.504, 15.644], [0.417, 15.268, 17.921], [-0.722, 13.022, 17.97], [-1.757, 10.752, 17.807], [2.95, 15.622, 17.658], [-1.188, 17.096, 17.886], [-2.287, 14.879, 17.904], [-3.302, 12.635, 17.829], [1.466, 17.498, 17.824], [-2.608, 19.01, 17.896], [-3.715, 16.766, 17.854], [-4.789, 14.521, 17.837], [-0.076, 19.35, 17.807], [-4.154, 20.882, 17.864], [-5.195, 18.665, 17.917], [-6.289, 16.433, 17.86], [-7.319, 14.182, 17.87], [-6.708, 20.501, 17.903], [-7.809, 18.265, 17.912], [-8.852, 16.011, 17.841], [1.58, 16.015, 19.929], [0.51, 13.781, 19.929], [-0.56, 11.547, 19.929], [-1.629, 9.313, 19.929], [0.065, 17.877, 19.929], [-1.004, 15.643, 19.929], [-2.074, 13.409, 19.929], [-3.143, 11.175, 19.929], [-1.449, 19.739, 19.929], [-2.519, 17.505, 19.929], [-3.588, 15.271, 19.929], [-4.658, 13.037, 19.929], [-2.964, 21.601, 19.929], [-4.033, 19.367, 19.929], [-5.102, 17.132, 19.929], [-6.172, 14.898, 19.929], [-5.547, 21.228, 19.929], [-6.617, 18.994, 19.929], [-7.686, 16.76, 19.929], [-0.856, 14.278, 21.985], [-1.926, 12.044, 21.985], [2.797, 16.884, 21.985], [1.728, 14.65, 21.985], [-2.37, 16.14, 21.985], [-3.44, 13.905, 21.985], [-4.509, 11.671, 21.985], [0.213, 16.512, 21.985], [-3.885, 18.001, 21.985], [-4.954, 15.767, 21.985], [-6.024, 13.533, 21.985], [-1.301, 18.374, 21.985], [-5.399, 19.863, 21.985], [-6.468, 17.629, 21.985], [-7.538, 15.395, 21.985], [-2.815, 20.235, 21.985], [0.658, 12.416, 21.985], [-9.052, 17.257, 21.985], [-4.33, 22.097, 21.985]]}, "run_times": ["search of a film's placings with PET-MAD (148 atoms): 89 s on 16 vCPUs (AMD EPYC).", "r²SCAN+rVV10 relaxation of a slab, 5 runs (72 to 148 atoms): 51 to 971 s each on 16 vCPUs (AMD EPYC, Intel Xeon)."]}